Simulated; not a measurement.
{"formula": "Ni2NbGa", "space_group": "Fm-3m", "property": "Bader charges", "method": {"name": "r²SCAN, with Bader's analysis of the density", "program": "our DFT code", "known_error": "In our tests on over 100 crystals, our DFT code's and VASP's mean charges of an element differed by 0.01 e in the median, and by about 0.3 e at most, in perchlorates, where our DFT code's match a calculation with all the electrons."}, "notes": ["A Bader charge is not an oxidation state: in a salt it's usually smaller, and in an alloy it also counts how the atoms share the space.", "Our own script averages the atoms' charges, and gives any maximum of the density on a bond between two like atoms of a non-metal or metalloid to those atoms.", "Electrons between the atoms, as in an electride, count as an atom's unless the density has a maximum there.", "The remaining notes are on the crystal's structure and ground state.", "A real form can lie above another if it is made at high pressure or temperature. DFT can also misrank two forms, as r²SCAN puts rutile above anatase, and hcp Co above bcc."], "structure": {"cell": {"a": 5.934}, "sites": [["Ni", "8c", 0.25, 0.25, 0.25], ["Nb", "4a", 0, 0, 0], ["Ga", "4b", 0.5, 0.5, 0.5]], "relaxed_in": "r²SCAN", "starting_structure": "a calculated one from the Materials Project"}, "values": {"mean_charges_e": {"Ni": -0.6, "Nb": 1.18, "Ga": 0.01}, "mean_basin_volumes_Å3": {"Ni": 12.9, "Nb": 13.2, "Ga": 13.3}}, "ground_state": {"method": "r²SCAN", "program": "our DFT code", "energy_above_hull_meV_per_atom": 40, "magnetic_order": "none"}, "notes_on_the_results": {"notes": ["The remaining notes are on the crystal's structure and ground state.", "The crystal lies 40 meV per atom above another structure of this formula, one from Alexandria in space group P6_3/mmc."]}, "run_times": {"this_property": ["Our DFT code, r²SCAN single point with Bader charges (4 atoms, 16×16×16 k-mesh): 7 s on 4 vCPUs (AMD EPYC)."]}}